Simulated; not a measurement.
{"material": "amorphous Ge₀.₇Hf₀.₃O₂ on GaN", "family": "amorphous insulators on GaN and silicon carbide", "design": {"channel": "GaN", "host": "Ge", "guest": "Hf", "share": 0.3, "nitrogen": 0}, "what": "one periodic stack of amorphous Ge₀.₇Hf₀.₃O₂ and GaN(0001), with two interfaces", "formula": "Ga120Hf12Ge28H18N120O89", "method": "Quenched from the melt with the learned potential PET-MAD, and partly relaxed in r²SCAN with the channel's inner planes held. The barriers use this stack's line-up, HSE06 edges for the channel, and dielectric-dependent PBE0 edges for the vibrating glass. The channel is two mirrored halves, whose backs are capped with hydrogen and face each other across a gap.", "check_against_measurements": {"summary": "Barriers for holes were compared with 18 photoemission values from three groups, mostly of simple oxides on GaN. A change of insulator within one group's values was 0.63 eV off, against 1.03 eV for predicting no change, but among the metal oxides alone it was hardly better than predicting no change. Barriers for electrons failed the same check (1.6 eV off, no better than no change), and oxynitrides, the interface's own dipole and the other properties are unchecked.", "properties": {"barrier for holes": {"bar": "missed, with an error in a change of 0.63 eV, where 0.5 was allowed and predicting no change gives 1.03", "least_change_taken_as_resolved": "0.65 eV"}}, "failed": {"barrier for electrons": "an error in a change of 1.63 eV, against a bar of 0.50 and 1.60 for predicting no change"}}, "known_limit": "Against 12 measured cases on GaN and SiC, ten of this method's conduction edges were within about 0.8 eV, as often high as low. MgO's was about 3 eV too low, and that of an oxide of Al and Ti 1.5 eV too high. So a change in the barrier for electrons between insulators was no better than predicting none.", "caveats": ["By our own rule, a cell is partly crystallised if its cations' strongest Bragg peak is over half a perfect crystal's. Glassy ones have 0.15 to 0.4 of it, and some lie between.", "The hybrid's gaps of these glasses can miss those of real films by about 2 eV either way. Silica's is 9.9 eV against a measured 8.9 (Afanas'ev and Stesmans, 2000), and MgO's barriers on GaN are 2.3 eV for holes and 0.1 for electrons, against a measured 1.2 and 2.8 (Supardan and colleagues, 2019)."], "quench_ps": 14.1, "partly_crystallised": false, "strongest_bragg_peak_of_the_cations": 0.248, "barriers_ev": {"electrons": 2.018, "holes": 1.414}, "r2scan_gap_at_one_k_point_ev": 2.333, "largest_force_left_ev_angstrom": 0.099, "structure_from_learned_potential": {"lattice_angstrom": [[9.567, 5.524, 0.0], [-9.567, 5.524, 0.0], [0.0, 0.0, 49.423]], "sites_fractional": [["Ga", 0.9834, 0.492, 0.5675], ["Ga", 0.1691, 0.8336, 0.5668], ["Ga", 0.0006, 0.999, 0.5652], ["Ga", 0.1688, 0.3354, 0.5671], ["Ga", 0.332, 0.6666, 0.568], ["Ga", 0.333, 0.1687, 0.5639], ["Ga", 0.502, 0.5022, 0.5661], ["Ga", 0.6657, 0.8357, 0.5669], ["Ga", 0.5014, 0.0021, 0.5666], ["Ga", 0.6832, 0.3409, 0.5707], ["Ga", 0.8437, 0.677, 0.5687], ["Ga", 0.839, 0.1635, 0.5698], ["N", 0.1602, 0.6591, 0.5559], ["N", 0.3348, 0.0019, 0.5535], ["N", 0.1661, 0.1692, 0.5536], ["N", 0.3344, 0.5025, 0.5547], ["N", 0.4957, 0.8326, 0.5545], ["N", 0.5059, 0.3354, 0.5551], ["N", 0.6712, 0.6701, 0.5557], ["N", 0.8344, 0.9985, 0.5536], ["N", 0.6739, 0.1701, 0.5563], ["N", 0.8298, 0.5102, 0.5526], ["N", 0.0061, 0.837, 0.5535], ["N", 0.0011, 0.3333, 0.5556], ["Ga", 0.1653, 0.6649, 0.5157], ["Ga", 0.3334, 0.9997, 0.5144], ["Ga", 0.1662, 0.1669, 0.5143], ["Ga", 0.3334, 0.5005, 0.515], ["Ga", 0.4993, 0.8331, 0.5151], ["Ga", 0.5026, 0.3343, 0.5154], ["Ga", 0.6686, 0.6675, 0.5156], ["Ga", 0.8332, 0.0003, 0.5148], ["Ga", 0.6686, 0.1684, 0.5161], ["Ga", 0.8322, 0.5013, 0.5145], ["Ga", 0.0003, 0.8328, 0.5146], ["Ga", 0.9996, 0.333, 0.5157], ["N", 0.0, 0.5, 0.5022], ["N", 0.1667, 0.8333, 0.5022], ["N", 0.0, 0.0, 0.5022], ["N", 0.1667, 0.3333, 0.5022], ["N", 0.3333, 0.6667, 0.5022], ["N", 0.3333, 0.1667, 0.5022], ["N", 0.5, 0.5, 0.5022], ["N", 0.6667, 0.8333, 0.5022], ["N", 0.5, 0.0, 0.5022], ["N", 0.6667, 0.3333, 0.5022], ["N", 0.8333, 0.6667, 0.5022], ["N", 0.8333, 0.1667, 0.5022], ["Ga", 0.0, 0.5, 0.4626], ["Ga", 0.1667, 0.8333, 0.4626], ["Ga", 0.0, 0.0, 0.4626], ["Ga", 0.1667, 0.3333, 0.4626], ["Ga", 0.3333, 0.6667, 0.4626], ["Ga", 0.3333, 0.1667, 0.4626], ["Ga", 0.5, 0.5, 0.4626], ["Ga", 0.6667, 0.8333, 0.4626], ["Ga", 0.5, 0.0, 0.4626], ["Ga", 0.6667, 0.3333, 0.4626], ["Ga", 0.8333, 0.6667, 0.4626], ["Ga", 0.8333, 0.1667, 0.4626], ["N", 0.1667, 0.6667, 0.4497], ["N", 0.3333, 1.0, 0.4497], ["N", 0.1667, 0.1667, 0.4497], ["N", 0.3333, 0.5, 0.4497], ["N", 0.5, 0.8333, 0.4497], ["N", 0.5, 0.3333, 0.4497], ["N", 0.6667, 0.6667, 0.4497], ["N", 0.8333, 1.0, 0.4497], ["N", 0.6667, 0.1667, 0.4497], ["N", 0.8333, 0.5, 0.4497], ["N", 0.0, 0.8333, 0.4497], ["N", 1.0, 0.3333, 0.4497], ["Ga", 0.1667, 0.6667, 0.4101], ["Ga", 0.3333, 1.0, 0.4101], ["Ga", 0.1667, 0.1667, 0.4101], ["Ga", 0.3333, 0.5, 0.4101], ["Ga", 0.5, 0.8333, 0.4101], ["Ga", 0.5, 0.3333, 0.4101], ["Ga", 0.6667, 0.6667, 0.4101], ["Ga", 0.8333, 1.0, 0.4101], ["Ga", 0.6667, 0.1667, 0.4101], ["Ga", 0.8333, 0.5, 0.4101], ["Ga", 0.0, 0.8333, 0.4101], ["Ga", 1.0, 0.3333, 0.4101], ["N", 0.0, 0.5, 0.3971], ["N", 0.1667, 0.8333, 0.3971], ["N", 0.0, 0.0, 0.3971], ["N", 0.1667, 0.3333, 0.3971], ["N", 0.3333, 0.6667, 0.3971], ["N", 0.3333, 0.1667, 0.3971], ["N", 0.5, 0.5, 0.3971], ["N", 0.6667, 0.8333, 0.3971], ["N", 0.5, 0.0, 0.3971], ["N", 0.6667, 0.3333, 0.3971], ["N", 0.8333, 0.6667, 0.3971], ["N", 0.8333, 0.1667, 0.3971], ["Ga", 0.0, 0.5, 0.3575], ["Ga", 0.1667, 0.8333, 0.3575], ["Ga", 0.0, 0.0, 0.3575], ["Ga", 0.1667, 0.3333, 0.3575], ["Ga", 0.3333, 0.6667, 0.3575], ["Ga", 0.3333, 0.1667, 0.3575], ["Ga", 0.5, 0.5, 0.3575], ["Ga", 0.6667, 0.8333, 0.3575], ["Ga", 0.5, 0.0, 0.3575], ["Ga", 0.6667, 0.3333, 0.3575], ["Ga", 0.8333, 0.6667, 0.3575], ["Ga", 0.8333, 0.1667, 0.3575], ["N", 0.1667, 0.6667, 0.3446], ["N", 0.3333, 1.0, 0.3446], ["N", 0.1667, 0.1667, 0.3446], ["N", 0.3333, 0.5, 0.3446], ["N", 0.5, 0.8333, 0.3446], ["N", 0.5, 0.3333, 0.3446], ["N", 0.6667, 0.6667, 0.3446], ["N", 0.8333, 1.0, 0.3446], ["N", 0.6667, 0.1667, 0.3446], ["N", 0.8333, 0.5, 0.3446], ["N", 0.0, 0.8333, 0.3446], ["N", 1.0, 0.3333, 0.3446], ["H", 0.3333, 1.0, 0.3239], ["H", 0.1667, 0.1667, 0.3239], ["H", 0.3333, 0.5, 0.3239], ["H", 0.5, 0.8333, 0.3239], ["H", 0.6667, 0.6667, 0.3239], ["H", 0.6667, 0.1667, 0.3239], ["H", 0.8333, 0.5, 0.3239], ["H", 0.0, 0.8333, 0.3239], ["H", 1.0, 0.3333, 0.3239], ["Ga", 0.0014, 0.4968, 0.0016], ["Ga", 0.1736, 0.8349, 0.0011], ["Ga", 0.9942, 0.9938, 0.9996], ["Ga", 0.169, 0.332, 0.0056], ["Ga", 0.3361, 0.6673, 0.0016], ["Ga", 0.3387, 0.1666, 0.9969], ["Ga", 0.5077, 0.5016, 0.9988], ["Ga", 0.6686, 0.8369, 0.9991], ["Ga", 0.5028, 0.0029, 0.0005], ["Ga", 0.6715, 0.3364, 0.9967], ["Ga", 0.8462, 0.6708, 0.9994], ["Ga", 0.8322, 0.1647, 0.0005], ["N", 0.1684, 0.6639, 0.0141], ["N", 0.3361, 0.0031, 0.013], ["N", 0.167, 0.1624, 0.0109], ["N", 0.3378, 0.498, 0.0128], ["N", 0.504, 0.835, 0.0138], ["N", 0.5031, 0.3321, 0.0117], ["N", 0.6759, 0.6726, 0.0115], ["N", 0.8327, 0.0004, 0.0134], ["N", 0.6687, 0.1714, 0.0126], ["N", 0.8349, 0.4997, 0.0131], ["N", 0.0065, 0.8351, 0.0136], ["N", 0.0022, 0.3311, 0.0137], ["Ga", 0.1668, 0.6666, 0.053], ["Ga", 0.3339, 0.0007, 0.0522], ["Ga", 0.1671, 0.164, 0.0523], ["Ga", 0.3357, 0.5012, 0.053], ["Ga", 0.5015, 0.8344, 0.0527], ["Ga", 0.5009, 0.3326, 0.0513], ["Ga", 0.6686, 0.6682, 0.0517], ["Ga", 0.8327, 0.9996, 0.0525], ["Ga", 0.6665, 0.1681, 0.052], ["Ga", 0.8322, 0.4994, 0.0523], ["Ga", 0.0004, 0.8328, 0.0526], ["Ga", 0.999, 0.333, 0.0534], ["N", 0.0, 0.5, 0.0655], ["N", 0.1667, 0.8333, 0.0655], ["N", 0.0, 0.0, 0.0655], ["N", 0.1667, 0.3333, 0.0655], ["N", 0.3333, 0.6667, 0.0655], ["N", 0.3333, 0.1667, 0.0655], ["N", 0.5, 0.5, 0.0655], ["N", 0.6667, 0.8333, 0.0655], ["N", 0.5, 0.0, 0.0655], ["N", 0.6667, 0.3333, 0.0655], ["N", 0.8333, 0.6667, 0.0655], ["N", 0.8333, 0.1667, 0.0655], ["Ga", 0.0, 0.5, 0.1051], ["Ga", 0.1667, 0.8333, 0.1051], ["Ga", 0.0, 0.0, 0.1051], ["Ga", 0.1667, 0.3333, 0.1051], ["Ga", 0.3333, 0.6667, 0.1051], ["Ga", 0.3333, 0.1667, 0.1051], ["Ga", 0.5, 0.5, 0.1051], ["Ga", 0.6667, 0.8333, 0.1051], ["Ga", 0.5, 0.0, 0.1051], ["Ga", 0.6667, 0.3333, 0.1051], ["Ga", 0.8333, 0.6667, 0.1051], ["Ga", 0.8333, 0.1667, 0.1051], ["N", 0.1667, 0.6667, 0.1181], ["N", 0.3333, 1.0, 0.1181], ["N", 0.1667, 0.1667, 0.1181], ["N", 0.3333, 0.5, 0.1181], ["N", 0.5, 0.8333, 0.1181], ["N", 0.5, 0.3333, 0.1181], ["N", 0.6667, 0.6667, 0.1181], ["N", 0.8333, 1.0, 0.1181], ["N", 0.6667, 0.1667, 0.1181], ["N", 0.8333, 0.5, 0.1181], ["N", 0.0, 0.8333, 0.1181], ["N", 1.0, 0.3333, 0.1181], ["Ga", 0.1667, 0.6667, 0.1576], ["Ga", 0.3333, 1.0, 0.1576], ["Ga", 0.1667, 0.1667, 0.1576], ["Ga", 0.3333, 0.5, 0.1576], ["Ga", 0.5, 0.8333, 0.1576], ["Ga", 0.5, 0.3333, 0.1576], ["Ga", 0.6667, 0.6667, 0.1576], ["Ga", 0.8333, 1.0, 0.1576], ["Ga", 0.6667, 0.1667, 0.1576], ["Ga", 0.8333, 0.5, 0.1576], ["Ga", 0.0, 0.8333, 0.1576], ["Ga", 1.0, 0.3333, 0.1576], ["N", 0.0, 0.5, 0.1706], ["N", 0.1667, 0.8333, 0.1706], ["N", 0.0, 0.0, 0.1706], ["N", 0.1667, 0.3333, 0.1706], ["N", 0.3333, 0.6667, 0.1706], ["N", 0.3333, 0.1667, 0.1706], ["N", 0.5, 0.5, 0.1706], ["N", 0.6667, 0.8333, 0.1706], ["N", 0.5, 0.0, 0.1706], ["N", 0.6667, 0.3333, 0.1706], ["N", 0.8333, 0.6667, 0.1706], ["N", 0.8333, 0.1667, 0.1706], ["Ga", 0.0, 0.5, 0.2102], ["Ga", 0.1667, 0.8333, 0.2102], ["Ga", 0.0, 0.0, 0.2102], ["Ga", 0.1667, 0.3333, 0.2102], ["Ga", 0.3333, 0.6667, 0.2102], ["Ga", 0.3333, 0.1667, 0.2102], ["Ga", 0.5, 0.5, 0.2102], ["Ga", 0.6667, 0.8333, 0.2102], ["Ga", 0.5, 0.0, 0.2102], ["Ga", 0.6667, 0.3333, 0.2102], ["Ga", 0.8333, 0.6667, 0.2102], ["Ga", 0.8333, 0.1667, 0.2102], ["N", 0.1667, 0.6667, 0.2232], ["N", 0.3333, 1.0, 0.2232], ["N", 0.1667, 0.1667, 0.2232], ["N", 0.3333, 0.5, 0.2232], ["N", 0.5, 0.8333, 0.2232], ["N", 0.5, 0.3333, 0.2232], ["N", 0.6667, 0.6667, 0.2232], ["N", 0.8333, 1.0, 0.2232], ["N", 0.6667, 0.1667, 0.2232], ["N", 0.8333, 0.5, 0.2232], ["N", 0.0, 0.8333, 0.2232], ["N", 1.0, 0.3333, 0.2232], ["H", 0.3333, 1.0, 0.2438], ["H", 0.1667, 0.1667, 0.2438], ["H", 0.3333, 0.5, 0.2438], ["H", 0.5, 0.8333, 0.2438], ["H", 0.6667, 0.6667, 0.2438], ["H", 0.6667, 0.1667, 0.2438], ["H", 0.8333, 0.5, 0.2438], ["H", 0.0, 0.8333, 0.2438], ["H", 1.0, 0.3333, 0.2438], ["O", 0.6413, 0.1348, 0.8503], ["O", 0.0059, 0.3296, 0.9189], ["O", 0.4621, 0.3408, 0.9155], ["Hf", 0.6085, 0.7308, 0.6845], ["Hf", 0.6942, 0.5341, 0.94], ["Ge", 0.0411, 0.1955, 0.9144], ["Ge", 0.1442, 0.4689, 0.7729], ["O", 0.5484, 0.3437, 0.8554], ["O", 0.4844, 0.6335, 0.7141], ["O", 0.5739, 0.2957, 0.6074], ["Hf", 0.6903, 0.3293, 0.7172], ["Ge", 0.4254, 0.6847, 0.8], ["O", 0.1976, 0.0473, 0.7461], ["Ge", 0.814, 0.2195, 0.8344], ["O", 0.4017, 0.35, 0.6468], ["O", 0.4919, 0.0135, 0.6037], ["O", 0.4554, 0.287, 0.797], ["Ge", 0.4405, 0.1209, 0.6175], ["Ge", 0.0055, 0.1601, 0.7932], ["O", 0.4228, 0.1215, 0.6518], ["O", 0.0949, 0.1733, 0.8233], ["O", 0.3479, 0.0424, 0.695], ["O", 0.6497, 0.9667, 0.7504], ["O", 0.4098, 0.8112, 0.9182], ["O", 0.7509, 0.3288, 0.8184], ["Hf", 0.7822, 0.0759, 0.7209], ["O", 0.5439, 0.5089, 0.9634], ["O", 0.0846, 0.6437, 0.9175], ["O", 0.7496, 0.7278, 0.9261], ["O", 0.4169, 0.3989, 0.746], ["O", 0.308, 0.8235, 0.6535], ["O", 0.5024, 0.9906, 0.9638], ["Ge", 0.5517, 0.4268, 0.6255], ["O", 0.8523, 0.4118, 0.5963], ["Ge", 0.2463, 0.7202, 0.9006], ["Ge", 0.1505, 0.1526, 0.618], ["O", 0.9352, 0.9256, 0.9658], ["O", 0.6541, 0.859, 0.9595], ["O", 0.4554, 0.8543, 0.7964], ["O", 0.1382, 0.9531, 0.6473], ["O", 0.2466, 0.5619, 0.8005], ["O", 0.206, 0.8429, 0.603], ["Ge", 0.5692, 0.4213, 0.8862], ["Ge", 0.2301, 0.7309, 0.6236], ["O", 0.7084, 0.534, 0.6384], ["Ge", 0.7773, 0.9795, 0.6232], ["O", 0.5927, 0.8892, 0.8773], ["O", 0.1126, 0.296, 0.7716], ["O", 0.2384, 0.0664, 0.9032], ["Ge", 0.2272, 0.9024, 0.6716], ["Hf", 0.4834, 0.6892, 0.8696], ["Ge", 0.4744, 0.8342, 0.951], ["O", 0.7446, 0.6765, 0.6881], ["O", 0.6833, 0.4057, 0.7581], ["O", 0.4894, 0.6518, 0.6517], ["O", 0.9541, 0.6994, 0.6567], ["O", 0.362, 0.6738, 0.9654], ["O", 0.8421, 0.0835, 0.8502], ["O", 0.9888, 0.4694, 0.7741], ["O", 0.3546, 0.1552, 0.9605], ["Hf", 0.3308, 0.5058, 0.6344], ["Hf", 0.7927, 0.3211, 0.7782], ["O", 0.6553, 0.8478, 0.6029], ["O", 0.1755, 0.8105, 0.9645], ["Ge", 0.8157, 0.8906, 0.9402], ["O", 0.8804, 0.1341, 0.6045], ["O", 0.481, 0.5008, 0.6037], ["O", 0.7331, 0.158, 0.9081], ["Hf", 0.5221, 0.2107, 0.827], ["O", 0.7917, 0.2474, 0.7408], ["Ge", 0.3184, 0.013, 0.8788], ["Hf", 0.109, 0.2509, 0.6832], ["Hf", 0.8796, 0.5124, 0.6324], ["Ge", 0.6189, 0.0545, 0.8833], ["O", 0.3239, 0.6553, 0.6069], ["O", 0.2072, 0.433, 0.6657], ["O", 0.7087, 0.3614, 0.9592], ["O", 0.582, 0.1336, 0.7863], ["O", 0.0834, 0.5705, 0.6294], ["O", 0.0058, 0.4901, 0.964], ["Ge", 0.9622, 0.8306, 0.6333], ["Hf", 0.9194, 0.6969, 0.7007], ["O", 0.1757, 0.2252, 0.9368], ["O", 0.3031, 0.1458, 0.6031], ["O", 0.6982, 0.9244, 0.6952], ["O", 0.6899, 0.0337, 0.6457], ["O", 0.9085, 0.2073, 0.685], ["O", 0.8826, 0.6473, 0.9614], ["Ge", 0.4077, 0.2359, 0.6767], ["O", 0.8422, 0.8866, 0.643], ["O", 0.2875, 0.6157, 0.8809], ["O", 0.3483, 0.0674, 0.8451], ["O", 0.489, 0.672, 0.8308], ["O", 0.4794, 0.1974, 0.7382], ["O", 0.5083, 0.6499, 0.7732], ["O", 0.9874, 0.3444, 0.8455], ["O", 0.8561, 0.1832, 0.7986], ["Ge", 0.3136, 0.1936, 0.9291], ["O", 0.9293, 0.8229, 0.7312], ["O", 0.8586, 0.5035, 0.7094], ["O", 0.724, 0.4678, 0.9039], ["O", 0.9868, 0.103, 0.7215], ["O", 0.1125, 0.2109, 0.8814], ["O", 0.6648, 0.1539, 0.6963], ["O", 0.4788, 0.0721, 0.8945], ["Ge", 0.4976, 0.3239, 0.7637], ["O", 0.2284, 0.8309, 0.8777], ["Hf", 0.8304, 0.2905, 0.9375], ["Ge", 0.0465, 0.6561, 0.9512], ["Ge", 0.0188, 0.9916, 0.7429], ["O", 0.8929, 0.0244, 0.9163], ["O", 0.3737, 0.9194, 0.7475], ["Ge", 0.7616, 0.1805, 0.6662], ["O", 0.0275, 0.993, 0.6029], ["O", 0.2464, 0.5323, 0.7434], ["O", 0.9587, 0.0069, 0.7751], ["O", 0.2666, 0.2241, 0.6938], ["O", 0.1931, 0.3195, 0.6047], ["O", 0.5687, 0.3472, 0.6895], ["O", 0.7972, 0.3365, 0.6522], ["O", 0.841, 0.1729, 0.9642], ["Ge", 0.3298, 0.0306, 0.7311], ["Ge", 0.417, 0.5573, 0.7444], ["O", 0.9081, 0.7043, 0.6053], ["Ge", 0.023, 0.2056, 0.8527], ["Ge", 0.5216, 0.9728, 0.7697], ["O", 0.1315, 0.8051, 0.6989], ["O", 0.5496, 0.5671, 0.8822], ["O", 0.084, 0.1563, 0.649]]}, "structure_after_r2scan": {"lattice_angstrom": [[9.567, 5.524, 0.0], [-9.567, 5.524, 0.0], [0.0, 0.0, 49.423]], "sites_fractional": [["Ga", 0.9808, 0.4911, 0.5679], ["Ga", 0.1679, 0.8332, 0.5672], ["Ga", 0.9987, 0.9979, 0.5656], ["Ga", 0.1669, 0.3347, 0.5675], ["Ga", 0.3296, 0.6658, 0.5687], ["Ga", 0.3309, 0.1681, 0.5645], ["Ga", 0.4999, 0.502, 0.5667], ["Ga", 0.6638, 0.8351, 0.5674], ["Ga", 0.4997, 0.0018, 0.5671], ["Ga", 0.6808, 0.3399, 0.571], ["Ga", 0.842, 0.6762, 0.5691], ["Ga", 0.8368, 0.1625, 0.5703], ["N", 0.1584, 0.6585, 0.5561], ["N", 0.3333, 0.0018, 0.5537], ["N", 0.1645, 0.1685, 0.5538], ["N", 0.3325, 0.5023, 0.555], ["N", 0.4938, 0.8321, 0.5549], ["N", 0.5035, 0.335, 0.5554], ["N", 0.6697, 0.6696, 0.556], ["N", 0.8327, 0.9979, 0.5539], ["N", 0.6722, 0.1696, 0.5565], ["N", 0.8277, 0.5092, 0.5529], ["N", 0.0047, 0.8361, 0.5538], ["N", 0.9988, 0.3324, 0.5559], ["Ga", 0.1651, 0.6648, 0.5159], ["Ga", 0.3334, 0.9998, 0.5147], ["Ga", 0.166, 0.167, 0.5145], ["Ga", 0.3331, 0.5006, 0.5153], ["Ga", 0.4989, 0.833, 0.5153], ["Ga", 0.5022, 0.3343, 0.5156], ["Ga", 0.6684, 0.6674, 0.5158], ["Ga", 0.833, 0.0002, 0.515], ["Ga", 0.6683, 0.1682, 0.5163], ["Ga", 0.832, 0.5013, 0.5147], ["Ga", 0.0001, 0.8327, 0.5148], ["Ga", 0.9993, 0.3329, 0.5159], ["N", 0.0, 0.5, 0.5022], ["N", 0.1667, 0.8333, 0.5022], ["N", 0.0, 0.0, 0.5022], ["N", 0.1667, 0.3333, 0.5022], ["N", 0.3333, 0.6667, 0.5022], ["N", 0.3333, 0.1667, 0.5022], ["N", 0.5, 0.5, 0.5022], ["N", 0.6667, 0.8333, 0.5022], ["N", 0.5, 0.0, 0.5022], ["N", 0.6667, 0.3333, 0.5022], ["N", 0.8333, 0.6667, 0.5022], ["N", 0.8333, 0.1667, 0.5022], ["Ga", 0.0, 0.5, 0.4626], ["Ga", 0.1667, 0.8333, 0.4626], ["Ga", 0.0, 0.0, 0.4626], ["Ga", 0.1667, 0.3333, 0.4626], ["Ga", 0.3333, 0.6667, 0.4626], ["Ga", 0.3333, 0.1667, 0.4626], ["Ga", 0.5, 0.5, 0.4626], ["Ga", 0.6667, 0.8333, 0.4626], ["Ga", 0.5, 0.0, 0.4626], ["Ga", 0.6667, 0.3333, 0.4626], ["Ga", 0.8333, 0.6667, 0.4626], ["Ga", 0.8333, 0.1667, 0.4626], ["N", 0.1667, 0.6667, 0.4497], ["N", 0.3333, 1.0, 0.4497], ["N", 0.1667, 0.1667, 0.4497], ["N", 0.3333, 0.5, 0.4497], ["N", 0.5, 0.8333, 0.4497], ["N", 0.5, 0.3333, 0.4497], ["N", 0.6667, 0.6667, 0.4497], ["N", 0.8333, 1.0, 0.4497], ["N", 0.6667, 0.1667, 0.4497], ["N", 0.8333, 0.5, 0.4497], ["N", 0.0, 0.8333, 0.4497], ["N", 1.0, 0.3333, 0.4497], ["Ga", 0.1667, 0.6667, 0.4101], ["Ga", 0.3333, 1.0, 0.4101], ["Ga", 0.1667, 0.1667, 0.4101], ["Ga", 0.3333, 0.5, 0.4101], ["Ga", 0.5, 0.8333, 0.4101], ["Ga", 0.5, 0.3333, 0.4101], ["Ga", 0.6667, 0.6667, 0.4101], ["Ga", 0.8333, 1.0, 0.4101], ["Ga", 0.6667, 0.1667, 0.4101], ["Ga", 0.8333, 0.5, 0.4101], ["Ga", 0.0, 0.8333, 0.4101], ["Ga", 1.0, 0.3333, 0.4101], ["N", 0.0, 0.5, 0.3971], ["N", 0.1667, 0.8333, 0.3971], ["N", 0.0, 0.0, 0.3971], ["N", 0.1667, 0.3333, 0.3971], ["N", 0.3333, 0.6667, 0.3971], ["N", 0.3333, 0.1667, 0.3971], ["N", 0.5, 0.5, 0.3971], ["N", 0.6667, 0.8333, 0.3971], ["N", 0.5, 0.0, 0.3971], ["N", 0.6667, 0.3333, 0.3971], ["N", 0.8333, 0.6667, 0.3971], ["N", 0.8333, 0.1667, 0.3971], ["Ga", 0.0, 0.5, 0.3575], ["Ga", 0.1667, 0.8333, 0.3575], ["Ga", 0.0, 0.0, 0.3575], ["Ga", 0.1667, 0.3333, 0.3575], ["Ga", 0.3333, 0.6667, 0.3575], ["Ga", 0.3333, 0.1667, 0.3575], ["Ga", 0.5, 0.5, 0.3575], ["Ga", 0.6667, 0.8333, 0.3575], ["Ga", 0.5, 0.0, 0.3575], ["Ga", 0.6667, 0.3333, 0.3575], ["Ga", 0.8333, 0.6667, 0.3575], ["Ga", 0.8333, 0.1667, 0.3575], ["N", 0.1667, 0.6667, 0.3446], ["N", 0.3333, 1.0, 0.3446], ["N", 0.1667, 0.1667, 0.3446], ["N", 0.3333, 0.5, 0.3446], ["N", 0.5, 0.8333, 0.3446], ["N", 0.5, 0.3333, 0.3446], ["N", 0.6667, 0.6667, 0.3446], ["N", 0.8333, 1.0, 0.3446], ["N", 0.6667, 0.1667, 0.3446], ["N", 0.8333, 0.5, 0.3446], ["N", 0.0, 0.8333, 0.3446], ["N", 1.0, 0.3333, 0.3446], ["H", 0.3333, 1.0, 0.3239], ["H", 0.1667, 0.1667, 0.3239], ["H", 0.3333, 0.5, 0.3239], ["H", 0.5, 0.8333, 0.3239], ["H", 0.6667, 0.6667, 0.3239], ["H", 0.6667, 0.1667, 0.3239], ["H", 0.8333, 0.5, 0.3239], ["H", 0.0, 0.8333, 0.3239], ["H", 1.0, 0.3333, 0.3239], ["Ga", 0.9992, 0.4963, 0.002], ["Ga", 0.1711, 0.8333, 0.0007], ["Ga", 0.9911, 0.9917, 0.9996], ["Ga", 0.1673, 0.3308, 0.005], ["Ga", 0.3336, 0.6648, 0.002], ["Ga", 0.3373, 0.1656, 0.9975], ["Ga", 0.5044, 0.5003, 0.9992], ["Ga", 0.6666, 0.8355, 0.9988], ["Ga", 0.4992, 0.9991, 0.9993], ["Ga", 0.669, 0.3356, 0.9969], ["Ga", 0.8422, 0.6696, 0.9993], ["Ga", 0.8291, 0.1636, 0.0005], ["N", 0.1665, 0.6633, 0.0141], ["N", 0.3344, 0.0007, 0.0129], ["N", 0.1646, 0.1609, 0.0109], ["N", 0.3354, 0.4961, 0.0132], ["N", 0.5023, 0.8335, 0.0136], ["N", 0.5016, 0.3318, 0.0121], ["N", 0.6734, 0.6715, 0.0116], ["N", 0.8302, 0.9996, 0.0135], ["N", 0.6643, 0.1685, 0.0123], ["N", 0.8327, 0.499, 0.0132], ["N", 0.0043, 0.8333, 0.0135], ["N", 0.0003, 0.3299, 0.0135], ["Ga", 0.1666, 0.6668, 0.053], ["Ga", 0.3339, 0.0002, 0.0521], ["Ga", 0.1667, 0.1639, 0.0522], ["Ga", 0.3352, 0.5007, 0.0531], ["Ga", 0.5015, 0.8346, 0.0525], ["Ga", 0.501, 0.3328, 0.0515], ["Ga", 0.6684, 0.6683, 0.0516], ["Ga", 0.8321, 0.9995, 0.0525], ["Ga", 0.6654, 0.1674, 0.0518], ["Ga", 0.8318, 0.4995, 0.0523], ["Ga", 0.0002, 0.8324, 0.0525], ["Ga", 0.9988, 0.3328, 0.0533], ["N", 0.0, 0.5, 0.0655], ["N", 0.1667, 0.8333, 0.0655], ["N", 0.0, 0.0, 0.0655], ["N", 0.1667, 0.3333, 0.0655], ["N", 0.3333, 0.6667, 0.0655], ["N", 0.3333, 0.1667, 0.0655], ["N", 0.5, 0.5, 0.0655], ["N", 0.6667, 0.8333, 0.0655], ["N", 0.5, 0.0, 0.0655], ["N", 0.6667, 0.3333, 0.0655], ["N", 0.8333, 0.6667, 0.0655], ["N", 0.8333, 0.1667, 0.0655], ["Ga", 0.0, 0.5, 0.1051], ["Ga", 0.1667, 0.8333, 0.1051], ["Ga", 0.0, 0.0, 0.1051], ["Ga", 0.1667, 0.3333, 0.1051], ["Ga", 0.3333, 0.6667, 0.1051], ["Ga", 0.3333, 0.1667, 0.1051], ["Ga", 0.5, 0.5, 0.1051], ["Ga", 0.6667, 0.8333, 0.1051], ["Ga", 0.5, 0.0, 0.1051], ["Ga", 0.6667, 0.3333, 0.1051], ["Ga", 0.8333, 0.6667, 0.1051], ["Ga", 0.8333, 0.1667, 0.1051], ["N", 0.1667, 0.6667, 0.1181], ["N", 0.3333, 1.0, 0.1181], ["N", 0.1667, 0.1667, 0.1181], ["N", 0.3333, 0.5, 0.1181], ["N", 0.5, 0.8333, 0.1181], ["N", 0.5, 0.3333, 0.1181], ["N", 0.6667, 0.6667, 0.1181], ["N", 0.8333, 1.0, 0.1181], ["N", 0.6667, 0.1667, 0.1181], ["N", 0.8333, 0.5, 0.1181], ["N", 0.0, 0.8333, 0.1181], ["N", 1.0, 0.3333, 0.1181], ["Ga", 0.1667, 0.6667, 0.1576], ["Ga", 0.3333, 1.0, 0.1576], ["Ga", 0.1667, 0.1667, 0.1576], ["Ga", 0.3333, 0.5, 0.1576], ["Ga", 0.5, 0.8333, 0.1576], ["Ga", 0.5, 0.3333, 0.1576], ["Ga", 0.6667, 0.6667, 0.1576], ["Ga", 0.8333, 1.0, 0.1576], ["Ga", 0.6667, 0.1667, 0.1576], ["Ga", 0.8333, 0.5, 0.1576], ["Ga", 0.0, 0.8333, 0.1576], ["Ga", 1.0, 0.3333, 0.1576], ["N", 0.0, 0.5, 0.1706], ["N", 0.1667, 0.8333, 0.1706], ["N", 0.0, 0.0, 0.1706], ["N", 0.1667, 0.3333, 0.1706], ["N", 0.3333, 0.6667, 0.1706], ["N", 0.3333, 0.1667, 0.1706], ["N", 0.5, 0.5, 0.1706], ["N", 0.6667, 0.8333, 0.1706], ["N", 0.5, 0.0, 0.1706], ["N", 0.6667, 0.3333, 0.1706], ["N", 0.8333, 0.6667, 0.1706], ["N", 0.8333, 0.1667, 0.1706], ["Ga", 0.0, 0.5, 0.2102], ["Ga", 0.1667, 0.8333, 0.2102], ["Ga", 0.0, 0.0, 0.2102], ["Ga", 0.1667, 0.3333, 0.2102], ["Ga", 0.3333, 0.6667, 0.2102], ["Ga", 0.3333, 0.1667, 0.2102], ["Ga", 0.5, 0.5, 0.2102], ["Ga", 0.6667, 0.8333, 0.2102], ["Ga", 0.5, 0.0, 0.2102], ["Ga", 0.6667, 0.3333, 0.2102], ["Ga", 0.8333, 0.6667, 0.2102], ["Ga", 0.8333, 0.1667, 0.2102], ["N", 0.1667, 0.6667, 0.2232], ["N", 0.3333, 1.0, 0.2232], ["N", 0.1667, 0.1667, 0.2232], ["N", 0.3333, 0.5, 0.2232], ["N", 0.5, 0.8333, 0.2232], ["N", 0.5, 0.3333, 0.2232], ["N", 0.6667, 0.6667, 0.2232], ["N", 0.8333, 1.0, 0.2232], ["N", 0.6667, 0.1667, 0.2232], ["N", 0.8333, 0.5, 0.2232], ["N", 0.0, 0.8333, 0.2232], ["N", 1.0, 0.3333, 0.2232], ["H", 0.3333, 1.0, 0.2438], ["H", 0.1667, 0.1667, 0.2438], ["H", 0.3333, 0.5, 0.2438], ["H", 0.5, 0.8333, 0.2438], ["H", 0.6667, 0.6667, 0.2438], ["H", 0.6667, 0.1667, 0.2438], ["H", 0.8333, 0.5, 0.2438], ["H", 0.0, 0.8333, 0.2438], ["H", 1.0, 0.3333, 0.2438], ["O", 0.6284, 0.1297, 0.8511], ["O", 0.0127, 0.3338, 0.9225], ["O", 0.4659, 0.3415, 0.9171], ["Hf", 0.5918, 0.7283, 0.6872], ["Hf", 0.6816, 0.5286, 0.9398], ["Ge", 0.041, 0.1967, 0.9165], ["Ge", 0.1352, 0.4707, 0.7779], ["O", 0.5354, 0.342, 0.856], ["O", 0.4708, 0.641, 0.7178], ["O", 0.5688, 0.2948, 0.6077], ["Hf", 0.6792, 0.3282, 0.7189], ["Ge", 0.4157, 0.6891, 0.804], ["O", 0.1865, 0.046, 0.7474], ["Ge", 0.8048, 0.2222, 0.8363], ["O", 0.3954, 0.3481, 0.6473], ["O", 0.4889, 0.0138, 0.6042], ["O", 0.44, 0.2823, 0.7983], ["Ge", 0.4362, 0.1201, 0.6181], ["Ge", 0.9924, 0.1562, 0.7958], ["O", 0.4198, 0.1218, 0.6524], ["O", 0.0752, 0.1621, 0.8263], ["O", 0.3388, 0.0403, 0.6957], ["O", 0.6407, 0.9681, 0.7525], ["O", 0.3925, 0.7746, 0.9171], ["O", 0.7391, 0.3288, 0.8203], ["Hf", 0.7724, 0.0754, 0.7227], ["O", 0.5344, 0.5081, 0.9636], ["O", 0.0644, 0.6286, 0.9175], ["O", 0.7417, 0.7251, 0.9259], ["O", 0.4091, 0.405, 0.7479], ["O", 0.2998, 0.821, 0.6549], ["O", 0.483, 0.9732, 0.9627], ["Ge", 0.5455, 0.425, 0.626], ["O", 0.8502, 0.4133, 0.597], ["Ge", 0.2244, 0.7042, 0.8998], ["Ge", 0.1446, 0.1501, 0.6184], ["O", 0.9199, 0.9173, 0.9667], ["O", 0.6443, 0.8529, 0.9592], ["O", 0.4367, 0.8538, 0.7977], ["O", 0.1301, 0.9477, 0.648], ["O", 0.238, 0.5625, 0.8056], ["O", 0.2028, 0.8416, 0.6034], ["Ge", 0.5626, 0.4235, 0.8864], ["Ge", 0.2253, 0.7303, 0.6245], ["O", 0.7016, 0.5307, 0.6393], ["Ge", 0.7699, 0.9772, 0.6241], ["O", 0.6018, 0.8917, 0.8823], ["O", 0.1052, 0.2985, 0.7761], ["O", 0.2411, 0.0705, 0.9045], ["Ge", 0.2165, 0.8973, 0.6729], ["Hf", 0.4725, 0.6935, 0.8739], ["Ge", 0.4617, 0.8185, 0.9501], ["O", 0.7268, 0.6723, 0.6905], ["O", 0.6708, 0.4036, 0.7601], ["O", 0.4767, 0.647, 0.6538], ["O", 0.9408, 0.6962, 0.6581], ["O", 0.3507, 0.6622, 0.9659], ["O", 0.8316, 0.0918, 0.8551], ["O", 0.9779, 0.4674, 0.7782], ["O", 0.3576, 0.1545, 0.9615], ["Hf", 0.3229, 0.502, 0.6355], ["Hf", 0.7811, 0.3204, 0.7801], ["O", 0.6503, 0.8453, 0.6035], ["O", 0.166, 0.806, 0.964], ["Ge", 0.8069, 0.8874, 0.9401], ["O", 0.8719, 0.132, 0.6054], ["O", 0.4767, 0.5004, 0.6042], ["O", 0.7393, 0.1792, 0.9067], ["Hf", 0.5105, 0.2068, 0.828], ["O", 0.7819, 0.2477, 0.7426], ["Ge", 0.3167, 0.0086, 0.881], ["Hf", 0.1001, 0.2465, 0.6838], ["Hf", 0.8731, 0.5092, 0.6335], ["Ge", 0.6233, 0.0571, 0.8842], ["O", 0.3165, 0.6521, 0.6076], ["O", 0.1981, 0.4277, 0.6665], ["O", 0.7029, 0.3622, 0.9593], ["O", 0.5709, 0.1327, 0.788], ["O", 0.0779, 0.572, 0.6314], ["O", 0.9973, 0.4885, 0.9645], ["Ge", 0.9537, 0.8269, 0.6342], ["Hf", 0.9049, 0.6953, 0.702], ["O", 0.175, 0.2224, 0.939], ["O", 0.2978, 0.1433, 0.6037], ["O", 0.6878, 0.9228, 0.6973], ["O", 0.6823, 0.0295, 0.647], ["O", 0.9001, 0.204, 0.6861], ["O", 0.8721, 0.6438, 0.9613], ["Ge", 0.3999, 0.2331, 0.6773], ["O", 0.8373, 0.8866, 0.6437], ["O", 0.2658, 0.6076, 0.8781], ["O", 0.3444, 0.0626, 0.8473], ["O", 0.4877, 0.6925, 0.8349], ["O", 0.4661, 0.1991, 0.7393], ["O", 0.497, 0.6494, 0.7775], ["O", 0.9809, 0.3479, 0.8462], ["O", 0.8416, 0.1777, 0.8011], ["Ge", 0.3153, 0.1949, 0.9305], ["O", 0.9175, 0.8203, 0.733], ["O", 0.8464, 0.5036, 0.7115], ["O", 0.7199, 0.4735, 0.9031], ["O", 0.9768, 0.1017, 0.7233], ["O", 0.1095, 0.2164, 0.8833], ["O", 0.6579, 0.1539, 0.6979], ["O", 0.4726, 0.0519, 0.8972], ["Ge", 0.4848, 0.3241, 0.7652], ["O", 0.2109, 0.8276, 0.8802], ["Hf", 0.8314, 0.2971, 0.938], ["Ge", 0.0345, 0.6525, 0.9511], ["Ge", 0.0074, 0.9893, 0.7446], ["O", 0.8895, 0.0275, 0.9176], ["O", 0.3653, 0.9219, 0.7484], ["Ge", 0.7526, 0.1767, 0.6675], ["O", 0.0217, 0.9916, 0.6032], ["O", 0.2362, 0.5382, 0.7485], ["O", 0.9489, 0.0063, 0.7769], ["O", 0.2594, 0.2227, 0.6945], ["O", 0.1876, 0.3173, 0.6051], ["O", 0.5602, 0.3443, 0.6904], ["O", 0.7898, 0.3324, 0.653], ["O", 0.8258, 0.1689, 0.9642], ["Ge", 0.3184, 0.0307, 0.7319], ["Ge", 0.4061, 0.5622, 0.7482], ["O", 0.9024, 0.7022, 0.606], ["Ge", 0.0139, 0.2092, 0.8553], ["Ge", 0.5095, 0.972, 0.7711], ["O", 0.1188, 0.8052, 0.7004], ["O", 0.5289, 0.5607, 0.8843], ["O", 0.079, 0.1532, 0.6496]]}, "definitions": "The barrier for holes is the channel's valence edge less the insulator's, and that for electrons is the insulator's conduction edge less the channel's. By our own rule, the glass's valence edge passes over one filled level for every 20 anions, which in oxides usually puts it 0.2 to 0.7 eV under the highest, and with nitrogen can put it further. Its conduction edge passes over up to as many empty levels that are spread over fewer than ten atoms.", "run_times": ["r²SCAN and HSE06 on the channel's crystal (4 atoms): 11 s on 16 vCPUs (Intel Xeon).", "melt, quench and vibrations of the glass with PET-MAD, 6 runs (111 atoms): 2,242 to 2,909 s each on 4 vCPUs (AMD EPYC).", "r²SCAN relaxation of the glass in the DFT code, 6 runs (111 atoms): 162 to 898 s each on 16 vCPUs (AMD EPYC).", "levels of the glass in the DFT code, once with HSE06 and twice with dielectric-dependent PBE0, 6 runs (111 atoms): 508 to 974 s each on 16 vCPUs (AMD EPYC).", "melt and quench of the insulator on the channel with PET-MAD, 10 runs (297 atoms): 1,181 to 2,444 s each on 16 vCPUs (AMD EPYC, Intel Xeon).", "r²SCAN relaxation of the stack in the DFT code, 10 runs (387 atoms): 442 to 1,421 s each on 16 vCPUs (AMD EPYC, Intel Xeon)."]}